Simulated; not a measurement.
{"formula": "Sc2Se2S", "space_group": "C2/m", "property": "large polarons", "method": {"name": "r²SCAN, by Fröhlich's model and Feynman's solution of it, from the band masses, the Born charges and the vibrations at Γ", "program": "dft", "known_error": "In our tests on six simple semiconductors and halides, the electrons' coupling lay within 20% of the value that follows from measurements in five (listed by Devreese, arXiv:cond-mat/0004497) and was half of it in CuCl (whose measured phonon we took from memory), and holes, edges of d or f bands and compounds of Pb, Bi or Po weren't tested."}, "notes": ["Spin–orbit coupling is left out. Where an edge is made of the levels of Se, other than s levels, it can change that carrier's mass severalfold, and the other values change with the mass.", "Masses are in electron masses, at the polar phonons' energy from each band edge, and α is the Fröhlich coupling. The model leaves out short-range forces, which can trap a carrier whatever its α.", "Here k is in the reciprocal vectors of the cell that is given.", "The remaining notes are on the crystal's structure and ground state.", "The gap in r²SCAN is typically 20 to 30% too narrow, by our tests."], "caution": "Some of these results are doubtful; see the notes after them.", "values": {"electron_frohlich_coupling": 1.54, "electron_polaron_binding_meV": 62, "electron_polaron_mass_m_e": 1.5, "hole_frohlich_coupling": 1.0, "hole_polaron_binding_meV": 40, "hole_polaron_mass_m_e": 0.55, "mean_longitudinal_polar_phonon_meV": 39}, "structure": {"cell": {"a": 12.146, "b": 5.434, "c": 7.76, "beta": 112.04}, "sites": [["Sc", "4i", 0.0078, 0, 0.279], ["Sc", "4i", 0.3284, 0, 0.9026], ["Se", "4i", 0.1663, 0, 0.0789], ["Se", "4i", 0.4914, 0, 0.756], ["S", "4i", 0.154, 0, 0.602]], "relaxed_in": "r²SCAN", "starting_structure": "a calculated one from the Alexandria database"}, "ground_state": {"method": "r²SCAN", "program": "dft", "energy_above_hull_meV_per_atom": 68, "magnetic_order": "none"}, "notes_on_the_results": {"notes": ["ε∞ is 7.99 and ε₀ is 20.3, and 1/ε∞ − 1/ε₀, as a mean over directions, is 0.0756. The longitudinal polar modes that screen most lie between 27 and 52 meV.", "Electrons, at the zone-boundary point k = (1, 0, 0): the conductivity mass is 1.1, and α uses ⟨√m⟩² = 1.2. Summed over the polar modes, α is 1.54, and with a mean phonon of 39 meV the length √(ħ/2mω) is 9.1 Å. The polaron is bound by 62.0 meV, and its mass is 1.5. With the band's anisotropy, the coupling is taken to add to the polaron's mass as α = 1.80 would in a round band. By direction and band, the masses run from about 0.53 to 2.7 or more, so one mass stands for them only roughly. Another valley at Γ, 0.08 eV further from the gap, is left out.", "Holes, at Γ: the conductivity mass is 0.45, and α uses ⟨√m⟩² = 0.49. Summed over the polar modes, α is 1.00, and with a mean phonon of 39 meV the length √(ħ/2mω) is 14.1 Å. The polaron is bound by 39.6 meV, and its mass is 0.55. With the band's anisotropy, the coupling is taken to add to the polaron's mass as α = 1.12 would in a round band. By direction and band, the masses run from about 0.24 to 0.89 or more, so one mass stands for them only roughly.", "With so narrow a calculated gap, ε∞ and a light band's mass can be far off, and the polarons' values with them.", "The remaining notes are on the crystal's structure and ground state.", "Another structure of this formula, one from Alexandria in space group Immm, lies 33 meV per atom below the crystal."]}, "run_times": {"this_property": ["r²SCAN DFPT Γ-point phonons, permittivity and Born charges with their ground state (10 atoms, 100 k-points, further k-points of its own for the field's response): 69 s on 16 vCPUs (AMD EPYC).", "r²SCAN single point with band energies, 2 runs (10 atoms, 36 k-points, bands at 105 k-points): 10 to 11 s each on 16 vCPUs (AMD EPYC).", "r²SCAN single point with band energies, 2 runs (10 atoms, 36 k-points, bands at 5 k-points): 8 s each on 4 vCPUs (AMD EPYC).", "Together these used 25 vCPU-minutes."]}}